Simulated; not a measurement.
{"formula": "NiCuAs2", "space_group": "P-3m1", "property": "plasma frequency and Fermi velocity", "method": {"name": "r²SCAN", "program": "The DFT code and BoltzTraP2 26.3.1", "known_error": "In our tests on 28 metals, its plasma frequencies missed the measured ones by 13% in the median and were mostly too high, most of all in the magnets Fe and FeSn, at 1.7 and 2.6 times the measured."}, "notes": ["BoltzTraP2 interpolated the bands from 372 irreducible k-points. The sums over the Fermi surface are at 300 K, without spin–orbit coupling. The plasma frequency is Drude's, unscreened. All electrons are taken to have one mean free path λ, which isn't calculated. Correlations that make electrons heavier are left out."], "structure": {"cell": {"a": 3.73, "c": 4.992}, "sites": [["Ni", "1a", 0, 0, 0], ["Cu", "1b", 0, 0, 0.5], ["As", "2d", "1/3", "2/3", 0.2185]], "relaxed_in": "r²SCAN", "starting_structure": "a calculated one from the Alexandria database"}, "values": {"plasma_frequency_eV": 6.04, "rms_fermi_velocity_1e5_m_per_s": 7.97, "resistivity_times_mean_free_path_1e-16_ohm_m2": 11.2, "lowest_plasma_frequency_eV": 5.01, "highest_plasma_frequency_eV": 6.49, "resistivity_times_mean_free_path_along_best_axis_1e-16_ohm_m2": 9.84, "resistivity_times_mean_free_path_along_worst_axis_1e-16_ohm_m2": 15.3}, "ground_state": {"method": "r²SCAN", "program": "dft", "energy_above_hull_meV_per_atom": 56, "magnetic_order": "none"}, "notes_on_the_results": {"notes": ["The plasma frequency is 6.49 eV in the ab plane and 5.01 along c, with a root mean square of 6.04. On their own k-mesh, these sums have 0.33 states per eV and atom at the Fermi level.", "The resistivity times λ is 9.84 × 10⁻¹⁶ Ω m² in the ab plane and 15.3 along c, with a harmonic mean of 11.2."]}, "run_times": {"this_property": ["r²SCAN single point with band energies, 3 runs (4 atoms, 864 k-points): from 12 s (bands at 156 k-points) to 19 s (bands at 372 k-points) on 4 vCPUs (AMD EPYC), summing to 46 s.", "BoltzTraP2, band interpolation and Boltzmann transport, 2 runs (4 atoms, 5 bands): 10 s (372 irreducible k-points) and 11 s (156 irreducible k-points) on 4 vCPUs (AMD EPYC).", "Together these used 4.5 vCPU-minutes."]}}